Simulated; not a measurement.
{"formula": "Sb2Te3", "space_group": "R-3m", "property": "sound speeds, the Debye temperature, and rough estimates of the thermal conductivity", "method": {"name": "Christoffel's equation for sound, starting from the crystal as relaxed in AM05", "program": "VASP 6.6.1", "in_general": "The elastic constants, from strained cells in the ground state's own method, give the speeds and the Debye temperature. Cahill's model gives the conductivity of a glass, and Slack's formula a rough one for the crystal, with no scattering calculated and the anharmonicity guessed from Poisson's ratio. In our test on 51 measured crystals, with r²SCAN's elastic constants, Slack's was typically off by a factor of 2.6, either way. The ground state's own program gives the stresses. Our own scripts fit the elastic constants to them, and apply the published formulas."}, "values": {"longitudinal_sound_speed_of_a_polycrystal_in_km/s": null, "shear_sound_speed_of_a_polycrystal_in_km/s": null, "Debye_mean_of_the_sound_speeds_in_km/s": null, "highest_sound_speed_in_any_direction_in_km/s": null, "lowest_sound_speed_in_any_direction_in_km/s": null, "acoustic_impedance_of_a_polycrystal_in_MRayl": null, "Debye_temperature_from_the_elastic_constants_in_K": null, "least_lattice_thermal_conductivity_at_300_K_by_Cahill's_model_in_W/(m_K)": null, "lattice_thermal_conductivity_at_300_K_by_Slack's_formula_in_W/(m_K)": null}, "structure": {"cell": {"a": 4.265, "c": 32.037}, "sites": [["Sb", "6c", 0, 0, 0.3946], ["Te", "3a", 0, 0, 0], ["Te", "6c", 0, 0, 0.2193]], "relaxed_in": "AM05", "starting_structure": "a measured one from the Crystallography Open Database"}, "notes_on_the_results": {"notes": ["Sound, from the elastic constants by VASP's AM05: there are no speeds to give.", "Elastic constants in GPa (atoms relaxed under strains of about 1%, x along a and y in the plane of a and b): C₁₁ = 58.7, C₁₂ = 13.8, C₁₃ = 2.3, C₃₃ = −0.1, C₄₄ = 5.0, C₁₄ = −2.6.", "No moduli are given, since the strain ε₃ costs too little to tell whether the crystal is mechanically stable."]}, "run_times": {"this_calculation": ["The learned potential PET-OMat, finite-difference Hessian to precondition DFT's relaxation, 5 runs (5 atoms): 9 to 10 s each on 4 vCPUs, summing to 49 s.", "VASP, AM05 relaxation in a fixed cell for the elastic constants, 5 runs (5 atoms, 16×16×16 k-mesh): from 7.5 min (3 steps) to 78 min (4 steps) on 16 vCPUs, summing to 3.5 h.", "VASP, AM05 single point for the elastic constants (5 atoms, 16×16×16 k-mesh): 3.8 min on 16 vCPUs (AMD EPYC).", "Together these used 56 vCPU-hours."]}}